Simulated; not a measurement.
{"formula": "Mg2PdSn", "space_group": "P6_3/mmc", "property": "orbital make-up of the electronic states", "method": {"name": "r²SCAN, with Löwdin's projections of the states", "program": "our DFT code", "known_error": "In our tests on 61 crystals, our DFT code and VASP agreed within 0.05 eV on a centre and 1 point on a share nine times in ten, but another choice of orbitals often changes a share by 10 to 60% of itself, and typically moves a centre by 0.1 eV, or by 0.3 for an early metal's d and 0.7 for a metal's p."}, "notes": ["Our DFT code projects the states on free atoms' orbitals, made orthogonal by Löwdin's method, and our own script averages over energy, so counts and shares are approximate.", "A shell's centre is the mean energy of the middle 80% of its filled states, over all its element's atoms, and its marks are the means around their 10% and 90% points. Its count includes its share of the bonds, so a formally empty shell has one too.", "Energies are from the Fermi level, and states are counted down to −12 eV, or −17 for Sn 5s and Sn 5p. A shell may have gaps between its marks, so its centre is a mean and needn't be a level. Weight in a distant band can pull a mark far out, and the centre too.", "Densities of states are of both spins, and are converged to about 5%, except beside narrow peaks and in dips. Those at the Fermi level are averaged over about 0.1 eV, so beside a steep edge they take in its tail.", "The rest of the states lies in shells that aren't named, such as most elements' outer s, or in no orbital, as between the atoms. Most metals' empty p shells aren't projected on, so their neighbours' counts and shares take in part of that weight.", "These states are calculated without spin–orbit coupling, which would split Sn 5p."], "values": {"filled_shells": {"Pd 4d": {"electrons_per_atom": 9.5, "centre_eV": -4.03, "lower_mark_eV": -5.1, "upper_mark_eV": -2.7}, "Sn 5s": {"electrons_per_atom": 1.6, "centre_eV": -8.13, "lower_mark_eV": -9.6, "upper_mark_eV": -3.0}, "Sn 5p": {"electrons_per_atom": 3.6, "centre_eV": -3.31, "lower_mark_eV": -5.8, "upper_mark_eV": -0.9}}, "states_at_the_fermi_level_per_eV_per_atom": 0.21, "mean_states_per_eV_per_atom_in_ranges_from_the_fermi_level": {"−1.5 to 0 eV": 0.26, "−0.3 to 0 eV": 0.17, "0 to 0.3 eV": 0.29, "0 to 1.5 eV": 0.34}, "shares_at_the_fermi_level_percent": {"Sn 5p": 46, "Pd 4d": 12, "Sn 5s": 3, "the rest": 39}, "states_at_the_fermi_level_per_eV_per_atom_of_its_element": {"Pd 4d": 0.1, "Sn 5s": 0.025, "Sn 5p": 0.39}}, "structure": {"cell": {"a": 4.618, "c": 8.534}, "sites": [["Mg", "4f", "1/3", "2/3", 0.5767], ["Pd", "2c", "1/3", "2/3", 0.25], ["Sn", "2b", 0, 0, 0.25]], "relaxed_in": "r²SCAN", "starting_structure": "a calculated one from the Alexandria database"}, "ground_state": {"method": "r²SCAN", "program": "our DFT code", "energy_above_hull_meV_per_atom": 33, "magnetic_order": "none"}, "notes_on_the_results": {"notes": ["Within 1.5 eV of the Fermi level the density of states, per eV and atom and averaged over about 0.1 eV, is highest (0.48) at the lower end of that range. Within 1.5 eV of the Fermi level it is lowest (0.16) at −0.40 eV."]}, "run_times": {"this_property": ["Our DFT code, r²SCAN single point with density of states (8 atoms, 324 k-points, 2,312-point k-mesh for the density of states): 30 s on 4 vCPUs (AMD EPYC)."]}}